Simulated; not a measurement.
{"formula": "Sc2ZnGa3", "space_group": "Fmmm", "property": "electric field gradients and quadrupole couplings", "method": {"name": "r²SCAN", "program": "dft", "known_error": "In our tests on 74 crystals, 83 quadrupole couplings of various elements lay typically 10% from the measured ones, and within 25% four times in five, though small ones can be far off."}, "notes": ["The gradients are for atoms at rest. Vzz is the tensor's principal value of largest size. A coupling is the size of eQVzz/h, for the isotope's tabulated quadrupole moment Q (Stone, IAEA, INDC(NDS)-0833, 2021). A site's number counts its element's sites in the structure's order."], "caution": "Some of these results are doubtful; see the notes after them.", "values": {"sites": {"Sc1": {"Vzz_1e21_V_per_m2": -2.32, "asymmetry": 0.13, "isotope": "45Sc", "quadrupole_coupling_size_MHz": 12.3, "highest_NQR_line_MHz": 2.64}, "Sc2": {"Vzz_1e21_V_per_m2": -2.09, "asymmetry": 0.11, "isotope": "45Sc", "quadrupole_coupling_size_MHz": 11.1, "highest_NQR_line_MHz": 2.38}, "Zn": {"Vzz_1e21_V_per_m2": 4.88, "asymmetry": 0.03, "isotope": "67Zn", "quadrupole_coupling_size_MHz": 14.4, "highest_NQR_line_MHz": 4.32}, "Ga1": {"Vzz_1e21_V_per_m2": 4.28, "asymmetry": 0.54, "Vzz_axis": "along a", "isotope": "69Ga", "quadrupole_coupling_size_MHz": 17.7, "highest_NQR_line_MHz": 9.26}, "Ga2": {"Vzz_1e21_V_per_m2": 5.85, "asymmetry": 0.41, "Vzz_axis": "along a", "isotope": "69Ga", "quadrupole_coupling_size_MHz": 24.2, "highest_NQR_line_MHz": 12.4}}}, "structure": {"cell": {"a": 6.606, "b": 8.536, "c": 14.782}, "sites": [["Sc", "8f", 0.25, 0.25, 0.25], ["Sc", "8g", 0.2497, 0, 0], ["Zn", "8i", 0, 0, 0.3333], ["Ga", "8i", 0, 0, 0.1679], ["Ga", "16m", 0, 0.2484, 0.416]], "relaxed_in": "r²SCAN", "starting_structure": "a calculated one from the Alexandria database"}, "ground_state": {"method": "r²SCAN", "program": "dft", "energy_above_hull_meV_per_atom": 10, "magnetic_order": "none"}, "notes_on_the_results": {"notes": ["By Löwdin's projections, Ga1's p orbital along the axis of Vzz holds 0.97 electrons, and the two across it 0.91 each on average; Ga2's p orbital along the axis of Vzz holds 0.80 electrons, and the two across it 0.91 each on average. These counts move charge from anions to cations, so they compare only between sites with like neighbours, and to about 0.03 electron. In our tests an imbalance of under 0.2 electron followed the gradient poorly.", "At Sc1, Sc2 and Zn, a coarser mesh of k-points may change the gradient by up to a quarter, or by 0.04 × 10²¹ V/m² where it is small.", "The remaining notes are on the crystal's structure and ground state.", "Another structure of this formula, one built by analogy with a form of Lu₂CuGa₃, in space group P3m1, lies 9 meV per atom below the crystal."]}, "run_times": {"this_property": ["r²SCAN single point with electric field gradients, 2 runs (12 atoms): 10 s (1,024 k-points) and 11 s (504 k-points) on 16 vCPUs (AMD EPYC).", "r²SCAN single point (12 atoms, 504 k-points): 15 s on 16 vCPUs (AMD EPYC).", "Together these used 9.6 vCPU-minutes."]}}